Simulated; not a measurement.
{"material": "rock-salt CaO with 8 Be for Ca in 16 formula units, with its cations in a quasi-random order, stress-free", "wanted": "its energy against competing phases", "series": ["rock-salt MO with 8 Be for M in 16 formula units, with its cations in a quasi-random order, stress-free: M changes", "rock-salt CaO with n times 1 Be for Ca, with its cations in a quasi-random order, stress-free: the share changes", "rock-salt CaO with 8 M for Ca in 16 formula units, with its cations in a quasi-random order, stress-free: M changes"], "method": "Plane-wave PAW DFT in VASP 6.6.1 (a patched build, r10 and r13), at 0 K and without spin, in a neutral periodic cell, Ca₈Be₈O₁₆. It has a cutoff of 600 eV, mostly the GW potentials, a correction for Pulay stress, and 16 k-points, moved a quarter of a step off Γ. Its cations' order is the one in that cell whose pair correlations are nearest to a random alloy's. The learned potential PET-MAD searched for distortions from 198 shaken starts, and PBEsol relaxed its lowest 2 minima and went on from the lowest. As each Be can leave its site in many ways, the stress-free cell at first had three searches, of which a later one replaced the first only if PBEsol put it 3 meV per formula unit lower. As the cell repeats, its added Be atoms form an endless network of sites under 4 Å apart. Each functional relaxed the atoms and the lattice itself, and went on downhill wherever a vibration at Γ was unstable, alone or with a strain, whose stiffness was taken from the learned potential. So only distortions with this cell's period were tried. PBEsol then relaxed the cell again from the lowest minimum of at least eight more searches, each four times as long as the first and from another seed. None ended in another form of this phase that was clearly lower. Lower forms may remain. Each other phase has its own search and relaxations, in a cell and on a k-mesh of its own. The wurtzite cell had no test of its vibrations in DFT. HSE06's energies are for the r²SCAN+rVV10 structures, as PBEsol's on a fine k-mesh plus the hybrid's change from it on a coarse one.", "definitions": "A formula unit is that of the undoped host, CaO, with its share of any added or missing atoms. Energies have no zero-point or thermal part, and no surfaces. A cell's framework is the bonds of the cations on Ca's sites, up to 1.3 times each one's mean length. The cell counts as its phase while it keeps most of the ideal framework's bonds, gains few others, and keeps roughly its shape, so it may be tilted, distorted, or rebuilt around a dopant. Coordinations are Hoppe's effective ones. Wurtzite includes its flattened form, in which each atom has five bonds. Other compounds of these elements, which weren't tried, may lie lower.", "known_errors": ["Against measurements, where the first method is judged by marks that were set beforehand.", "Whether (Be,Mg)O films grow as rock salt or as wurtzite, in r²SCAN+rVV10, PBEsol, the LDA and HSE06: it's right in 2, 2, 2 and 2 of 2 (mark 100%). That passes.", "No energy of splitting has a check against measurements.", "In four cases, finer k-meshes moved these energies by up to 1.5 meV per formula unit (6% of that difference), and HSE06's by up to 4 meV (1% of that one).", "A doped cell is one arrangement, and not an average over them. So the arrangement, and the cell's shape, can decide the sign of a change, and of a trend with the share.", "The learned potential slightly favours polar forms. Of the first 135 cells that were searched again from another seed, two ended lower, by 1 and 4 meV per formula unit. "], "doubts": ["Some of these results are doubtful; see the notes after them."], "a_formula_unit_could_split_into": {"rock-salt CaO": 0.5, "wurtzite BeO": 0.5}, "the wurtzite phase's energy over the rock-salt one's, in meV per formula unit": {"r²SCAN+rVV10": -38.9, "PBEsol": -50.4, "LDA": -49.1, "HSE06": -52.1, "methods_agree_on_the_sign": "yes"}, "its energy over the compounds into which it could split, in meV per formula unit": {"r²SCAN+rVV10": 390.2, "PBEsol": 363.8, "LDA": 404.5, "HSE06": 347.0, "methods_agree_on_the_sign": "yes"}, "changes": {"from": "rock-salt CaO, stress-free", "the wurtzite phase's energy over the rock-salt one's, in meV per formula unit": {"r²SCAN+rVV10": -280.3, "PBEsol": -230.1, "LDA": -271.1, "HSE06": -212.8, "methods_agree_on_the_sign": "yes"}}, "each_phase_in_r²SCAN+rVV10": {"rock-salt": {"space_group": "P1", "a_b_c_A": [4.703, 4.447, 4.512], "volume_per_formula_unit_A3": 23.56, "mean_bond_A_and_coordination": {"Be": [1.588, 3.2], "Ca": [2.337, 5.3]}, "framework's_bonds": {"ideal": 96, "lost": 23, "new": 3}, "largest_shift_from_an_ideal_site_A": 1.49, "HSE06_gap_eV": 5.38}, "wurtzite": {"space_group": "P1", "a_b_c_A": [3.516, 3.471, 5.027], "volume_per_formula_unit_A3": 23.69, "mean_bond_A_and_coordination": {"Ca": [2.329, 5.2], "Be": [1.613, 3.5]}, "framework's_bonds": {"ideal": 64, "lost": 5, "new": 16}, "largest_shift_from_an_ideal_site_A": 1.83, "HSE06_gap_eV": 5.42}, "rock-salt CaO": {"space_group": "Fm-3m", "a_b_c_A": [4.777, 4.777, 4.777], "volume_per_formula_unit_A3": 27.25, "mean_bond_A_and_coordination": {"Ca": [2.388, 6.0]}, "framework's_bonds": {"ideal": 48, "lost": 0, "new": 0}, "largest_shift_from_an_ideal_site_A": 0.0, "HSE06_gap_eV": 5.34}, "wurtzite BeO": {"space_group": "P6_3mc", "a_b_c_A": [2.691, 2.691, 4.37], "volume_per_formula_unit_A3": 13.7, "mean_bond_A_and_coordination": {"Be": [1.645, 4.0]}, "framework's_bonds": {"ideal": 16, "lost": 0, "new": 0}, "largest_shift_from_an_ideal_site_A": 0.03, "HSE06_gap_eV": 9.6}}, "notes_on_the_results": {"doubts": ["From some starts the learned potential relaxed the rock-salt cell into another structure, which it put about 92 meV per formula unit lower, so that cell is probably only metastable.", "The rock-salt cell is partly rebuilt, since its framework has 3 bonds that the ideal phase lacks.", "From some starts the learned potential relaxed the wurtzite cell into another structure, which it put about 45 meV per formula unit lower, so that cell is probably only metastable."]}, "run_times": ["a search with the learned potential PET-MAD, 5 runs (8 to 32 atoms): 34 to 287 s each on 16 vCPUs (AMD EPYC).", "a search with the learned potential PET-MAD, 17 runs (32 atoms): 221 to 362 s each on 32 vCPUs (AMD EPYC, Intel Xeon).", "PBEsol relaxation in VASP, 21 runs (32 atoms): 47 to 1,634 s each on 32 vCPUs (AMD EPYC, Intel Xeon).", "PBEsol forces on displaced atoms in VASP, 14 runs (32 atoms): 603 to 1,117 s each on 32 vCPUs (AMD EPYC, Intel Xeon).", "r²SCAN+rVV10 relaxation in VASP, 2 runs (32 atoms): 350 to 868 s each on 32 vCPUs (AMD EPYC).", "PBEsol permittivity and Born charges by perturbation theory in VASP, 2 runs (32 atoms): 516 to 646 s each on 32 vCPUs (Intel Xeon).", "r²SCAN+rVV10 forces on displaced atoms in VASP, 10 runs (32 atoms): 398 to 775 s each on 32 vCPUs (AMD EPYC, Intel Xeon).", "r²SCAN+rVV10 relaxation under constant forces in VASP, 2 runs (32 atoms): 585 to 975 s each on 32 vCPUs (Intel Xeon).", "PBEsol relaxation under constant forces in VASP, 2 runs (32 atoms): 125 to 149 s each on 32 vCPUs (AMD EPYC, Intel Xeon).", "LDA relaxation in VASP, 2 runs (32 atoms): 79 to 161 s each on 32 vCPUs (AMD EPYC).", "LDA forces on displaced atoms in VASP, 4 runs (32 atoms): 99 to 661 s each on 32 vCPUs (AMD EPYC, Intel Xeon).", "LDA permittivity and Born charges by perturbation theory in VASP (32 atoms): 408 s on 32 vCPUs (AMD EPYC).", "LDA relaxation under constant forces in VASP, 2 runs (32 atoms): 120 to 156 s each on 32 vCPUs (AMD EPYC, Intel Xeon).", "r²SCAN+rVV10 levels on a fine mesh in VASP (32 atoms): 239 s on 32 vCPUs (AMD EPYC).", "PBEsol levels on a fine mesh in VASP, 3 runs (32 atoms): 211 to 258 s each on 32 vCPUs (AMD EPYC, Intel Xeon).", "LDA levels on a fine mesh in VASP (32 atoms): 134 s on 32 vCPUs (AMD EPYC).", "HSE06 single point in VASP, 4 runs (8 to 32 atoms): 30 to 980 s each on 32 vCPUs (AMD EPYC, Intel Xeon).", "dielectric-dependent hybrid single point in VASP (32 atoms): 1,009 s on 32 vCPUs (AMD EPYC).", "a relaxation with the learned potential PET-MAD, 2 runs (32 atoms): 45 to 60 s each on 8 vCPUs (AMD EPYC, Intel Xeon).", "PBEsol relaxation in VASP, 4 runs (8 to 16 atoms): 9 to 160 s each on 16 vCPUs (AMD EPYC).", "PBEsol forces on displaced atoms in VASP (16 atoms): 248 s on 16 vCPUs (AMD EPYC).", "r²SCAN+rVV10 relaxation in VASP, 2 runs (8 to 16 atoms): 57 to 951 s each on 16 vCPUs (AMD EPYC, Intel Xeon).", "PBEsol permittivity and Born charges by perturbation theory in VASP (16 atoms): 528 s on 16 vCPUs (AMD EPYC).", "r²SCAN+rVV10 forces on displaced atoms in VASP (16 atoms): 694 s on 16 vCPUs (AMD EPYC).", "LDA relaxation in VASP, 2 runs (8 to 16 atoms): 5 to 184 s each on 16 vCPUs (AMD EPYC, Intel Xeon).", "LDA forces on displaced atoms in VASP (16 atoms): 131 s on 16 vCPUs (AMD EPYC).", "PBEsol levels on a fine mesh in VASP, 2 runs (8 to 16 atoms): 25 to 185 s each on 16 vCPUs (AMD EPYC)."]}